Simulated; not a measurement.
{"formula": "NaCa2NpO6", "space_group": "R3", "property": "Mössbauer parameters", "of": {"nucleus": "237Np"}, "method": {"name": "r²SCAN", "program": "dft", "known_error": "In our tests its isomer shifts missed 6 measured ones by 6 mm/s on average, of a range of 92."}, "notes": ["The parameters are for atoms at rest. They are calculated with harder PAW data than usual. Velocities are for the γ ray of 59.54 keV. The coupling is eQVzz, for the ground level's tabulated quadrupole moment Q of +3886 mb (Stone, IAEA, INDC(NDS)-0833, 2021).", "The isomer shift is against NpAl₂, from the density at the nucleus by a straight line that is fitted to the measured shifts of 6 sites. So few sites, of which only one is in a metal, make the known error itself unsure. The one of Np(VI) was missed by 16 mm/s when it was left out of the fit. We haven't compared this nucleus's calculated couplings with measured ones.", "Spin–orbit coupling is left out, which can move the gradients at and beside Np. In our tests it moved some heavy elements' by next to nothing, and Bi's in Bi₂Se₃ by over half.", "The remaining notes are on the crystal's structure and ground state.", "Where empty 5f levels set the gap, that in r²SCAN can be far narrower than a hybrid functional's, and we haven't tested it against measurement.", "With spin–orbit coupling a gap in r²SCAN is usually too narrow, so it needn't be nearer the real one than the gap without."], "structure": {"cell": {"a": 5.788, "c": 14.917}, "sites": [["Na", "3a", 0, 0, 0], ["Ca", "3a", 0, 0, 0.2147], ["Ca", "3a", 0, 0, 0.7275], ["Np", "3a", 0, 0, 0.5142], ["O", "9b", 0.0101, 0.7337, 0.5979], ["O", "9b", 0.0546, 0.3472, 0.1117]], "relaxed_in": "r²SCAN", "starting_structure": "a calculated one from the Alexandria database"}, "values": {"sites": {"Np": {"isomer_shift_mm_per_s": -84, "quadrupole_coupling_mm_per_s": 21.3, "Vzz_1e21_V_per_m2": 10.9, "asymmetry": 0, "Vzz_axis": "along c"}}}, "ground_state": {"method": "r²SCAN", "program": "dft", "energy_above_hull_meV_per_atom": 53, "magnetic_order": "none"}, "run_times": {"this_property": ["r²SCAN single point with electric field gradients (10 atoms, 320 k-points, 800 eV cutoff): 70 s on 4 vCPUs (Intel Xeon)."]}}